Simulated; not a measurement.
{"formula": "KAgTcBr6", "space_group": "P-31c", "property": "relaxed structure and formation energy", "method": {"name": "r²SCAN+rVV10", "program": "dft"}, "notes": ["A learned potential took the relaxation's first steps, and DFT finished it. No distortion of lower symmetry was looked for, except any that an order of spins or orbitals brings, so the crystal may be unstable against one.", "The hull is built from a list of measured and predicted phases of these elements, in the same method. Most of those were relaxed by a learned potential and then loosely by DFT, which in a few left the potential's cell as it was.", "In our tests the cohesive energies of 22 transition metals missed by 0.4 eV per atom on average, and a compound carries its elements' errors in proportion.", "The density takes Tc's mass number as 98.", "The formation energy is relative to bcc K, fcc Ag, hcp Tc and solid Br₂.", "Our list of phases has no other structure of this formula, so none was compared.", "Technetium has no stable isotope, so this crystal is radioactive.", "Its gap is called direct or indirect in the zone of the magnetic cell, which is twice as large as the crystal's primitive cell and folds its bands.", "Without a U, the gap in r²SCAN+rVV10 of a compound with moments on an open d shell can be several times too narrow.", "r²SCAN+rVV10 can choose the wrong magnetic order, or give one to a crystal that really has none."], "structure": {"cell": {"a": 7.091, "c": 13.104}, "sites": [["K", "2b", 0, 0, 0], ["Ag", "2c", "1/3", "2/3", 0.25], ["Tc", "2d", "2/3", "1/3", 0.25], ["Br", "12i", 0.0346, 0.3888, 0.6378]], "relaxed_in": "r²SCAN+rVV10", "before_relaxation": {"source": "a calculated one from the Alexandria database", "space_group": "P-31c", "cell": {"a": 7.212, "c": 13.861}, "sites": [["K", "2b", 0, 0, 0], ["Ag", "2c", "1/3", "2/3", 0.25], ["Tc", "2d", "2/3", "1/3", 0.25], ["Br", "12i", 0.0369, 0.3913, 0.6436]]}}, "values": {"formation_energy_eV_per_atom": -0.841, "energy_above_hull_meV_per_atom": 56, "cohesive_energy_eV_per_atom": 3.02, "band_gap_eV": 1.27, "gap_is_direct": true, "least_direct_gap_eV": 1.27, "density_g_per_cm3": 4.22, "volume_Å3_per_atom": 31.7, "magnetic_order": "antiferromagnetic", "kind_of_order_is_decided_in_this_method": true, "net_moment_μB_per_formula_unit": 0.0, "dimensions_of_bonding": 3, "is_polar": false, "nearest_neighbours_Å": {"Tc–Br": 2.52, "Ag–Br": 2.85, "K–Br": 3.2}, "neighbours": {"K": "6 Br at 3.20 Å [KBr₆ octahedron]", "Ag": "6 Br at 2.85 Å [AgBr₆ octahedron, angles 75 to 96°]", "Tc": "6 Br at 2.52 Å [TcBr₆ octahedron, angles 87 to 95°]", "Br": "1 Tc at 2.52 Å, 1 Ag at 2.85 Å (Tc–Br–Ag 99°) and 1 K at 3.20 Å"}, "lowest_mixture_of_other_formulas": [{"formula": "Ag2TcBr6", "space_group": "R-3", "share_of_atoms": 0.5, "formation_energy_eV_per_atom": -0.522, "structure_is_from": "our own calculations"}, {"formula": "K2TcBr6", "space_group": "P2_1/c", "share_of_atoms": 0.5, "formation_energy_eV_per_atom": -1.272, "structure_is_by_analogy": true}], "energy_above_that_mixture_meV_per_atom": 56}, "notes_on_the_results": {"notes": ["Through its 6 Br, Ag shares edges with 3 Tc. Through its 6 Br, Tc shares edges with 3 Ag. That count leaves out K."], "on_the_method": {"known_error": "On compounds with a large volume per atom in our tests, it missed measured formation enthalpies by 0.06 eV per atom and volumes by 1.7% on average. Its competing phases and elements may have used any of our builds. Put on one zero, their energies agreed within 0.13 meV per atom in nine of ten, but about one magnetic run in fifty ended in another state."}}, "run_times": {"relaxation_and_ground_state": ["The learned potential PET-MAD, first guess at the structure, which DFT may not use (18 atoms): 12 s on 4 vCPUs (Intel Xeon).", "r²SCAN+rVV10 single point, 8 runs (spin-polarised): from 9 s (18 atoms, 32 k-points) to 39 s (36 atoms, 54 k-points) on 16 vCPUs (Intel Xeon), summing to 2.6 min.", "r²SCAN+rVV10 single point, 5 runs (18 atoms, light settings): from 9 s (12 k-points, spin-polarised) to 37 s (32 k-points, spin-polarised) on 4 vCPUs, summing to 94 s.", "r²SCAN+rVV10 relaxation, 2 runs (18 atoms, 32 k-points, spin-polarised): 13 s (2 steps) and 17 s (6 steps) on 16 vCPUs (Intel Xeon).", "r²SCAN+rVV10 single point with band energies, 2 runs (36 atoms, 54 k-points, spin-polarised): 48 s (bands at 15 k-points) and 3.9 min (bands at 57 k-points) on 16 vCPUs (Intel Xeon).", "Together these used 2.2 vCPU-hours."]}}